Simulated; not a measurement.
{"subject": "A step of wet etching: the Si–H bond of Si(OSiH₃)₃–H, attacked in water by NH₂O⁻, with 3 further water molecules", "context": "The cluster is a free molecule that stands for one site of silicon's native oxide, with no lattice to hold it. The etchant is met in alkalis with hydroxylamine. Clusters and etchants are crossed systematically, so this needn't be a workable etch, and one step's rate isn't a film's etch rate.", "cluster_smiles": "[SiH3]O[Si:1](O[SiH3])(O[SiH3])[H:2]", "etchant_smiles": "[O-:3]N", "numbered_atoms": "1 is the centre, 2 leaves it, and 3 or an atom like it attacks. Protons on N, O, S and halogens are free to move, so the names are of the starting forms.", "total_charge": -1, "method": {"search": "A learned potential (OrbMol-v2), with a correction for the solvent that we fitted to DFT, searched at random for the complexes, intermediates and saddles, with protons passing directly or by way of the other molecules. It kept only paths on which the named etchant breaks the named bond, though a water may bind the centre too, and which leave the cluster's other bonds whole. So an attack by another of the molecules, on another bond or on a capping group may be faster. Most of that search ran on a quicker network that we taught to copy the potential, which then refined the lowest. All structures are closed shells, so no path by way of radicals, or of the solid's own electrons and holes, was searched.", "structures_and_vibrations": "B3LYP-D4 in PySCF, in a C-PCM continuum of water with SMD's radii (but at least 2 Å for metals), then converged the lowest candidates, followed each saddle downhill to both its ends by relaxations in short steps, and gave the vibrations, by differences of its forces. Its basis is def2-SVP on H to F, and def2-TZVP on heavier atoms without the main groups' f functions, with diffuse functions on N, chalcogens and halogens. Every structure, vibration and energy here is from DFT or beyond. ", "energies": "Final energies are single points by PySCF, in the def2-TZVPD basis with density fitting, in SMD's continuum of water at 25 °C, with SMD18's radii for Br and I and at least 2 Å for each metal. Elements past Kr have def2's scalar-relativistic core potentials, and there is no other relativity, no spin–orbit coupling and no counterpoise correction. The second continuum is C-PCM, with 1.2 times the van der Waals radii (1.32 Å for H, and at least 2.4 Å for metals) and no surface tensions. The values in a vacuum are on the same structures. There most ions with two or more negative charges don't bind their last electrons, which only the basis holds in. CCSD(T) is a composite estimate of its basis limit in a vacuum, with ωB97M-V's solvation energy added: Hartree–Fock in quadruple zeta, MP2's correlation extrapolated from triple and quadruple zeta (both by PySCF), and Psi4's DLPNO-CCSD(T) less its local MP2 in triple zeta, with its normal cut-offs, but for a tight one on pairs and looser ones on triples. The bases are jun-cc-pV(n+d)Z for H, B to F and Al to Cl, cc-pwCVnZ for the d block, and aug-cc-pwCVnZ less its highest diffuse shell for the heavier p block, with core potentials from Cu on. The d block's outer cores and the heavier p block's d shells are correlated, and other cores are frozen. On 14 small reactions of ours, the local approximation was 0.014 eV (0.6% of their mean size) from canonical CCSD(T) on average, and at most 0.04 eV (3%), and bound every complex a little too weakly.", "charges_and_bond_orders": "Charges, Wiberg's bond orders (both in intrinsic atomic orbitals) and frontier levels are ωB97M-V's in SMD. Atoms are numbered by their lines in that point's own structure, and angles are in degrees.", "free_energies": "A free energy adds to each method's energy the zero-point and thermal terms of a rigid rotor and harmonic oscillator, with Grimme's free-rotor entropy for soft modes, at 1 mol/L. Each state is the lowest arrangement that was found for it, with no symmetry number or entropy of conformers, so values are for one bond. Changes of conformer and of hydrogen bonds, the moves of protons away from an intermediate's centre or within the reactants' and products' complexes, and a metal's uptake of water are all taken to be fast.", "barriers_and_rates": "The barrier is the largest rise in free energy along the path, from the separate reactants, their complex, or any intermediate that is reached before that rise's top. B3LYP-D4, with estimated thermal terms, judges which minima off the path are so reached. But where such a minimum seemed deep enough to raise the barrier, and its way in lay within about 30 kJ/mol of that top, ωB97M-V at 25 °C settles it for all methods. Every method's barrier is along the path that is lowest by ωB97M-V, which needn't be its own lowest. Rates are Eyring's, with no tunnelling or recrossing. The continuum is that of pure water at 25 °C at every temperature, which is a rough stand-in for a hot or concentrated bath, and its own entropy is counted in the energy. Bringing molecules together costs a gas's entropy here, so a barrier from the separate reactants probably grows too fast with temperature, by roughly 15 kJ/mol in 100 K, and these rates give no reliable activation energy."}, "known_errors": "These calculations missed their check against measurements, in every method. On 31 measured rates of molecules in water, ωB97M-V's barriers are 13 kJ/mol (17%) off on average, which is over a hundredfold in rate. It orders 49 of 53 clearly different pairs of molecules' rates rightly, but its differences are about as far off as the measured ones are large. Against 19 etch rates of Si, Ge and their compounds, each taken as one site's barrier, it's 27 kJ/mol (30%) off, and orders only 16 of 21 clear pairs rightly, so it doesn't predict selectivities. Its 22 activation energies are 30 kJ/mol (51%) too low on average. No molecule tested an oxidation, fluoride's attack on Si, or any bond of Si or Ge but Si–O, and nothing tested HfO₂, ZrO₂, a low-k film or any III–V compound but AlN. For Si–Si and Si–H bonds, ωB97M-V's barriers are 4 kJ/mol (5%) off on average against five etch rates of silicon, in baths with no oxidant. In our own tests, three new searches in place of the one, with an earlier and less thorough way of following them up, moved 102 barriers by 4 kJ/mol (6%) on average, 13 of them by over 10, and by at most 26. Converging and vibrating the structures again in a triple-zeta basis on every atom moved 21 smaller cases' barriers by 1.2 kJ/mol (1.4%) on average, and by at most 4. The forces leave out the grid's response. Adding it, on a finer grid, moved 34 structures' free energies by 0.3 kJ/mol on average (0.4% of a typical barrier), and by at most 3.", "separate_reactants": {"about": "The zero of every level is the cluster alone at 1 mol/L, and the etchant together with its waters at 1 mol/L, each in the continuum. The etchant's waters are arranged as in a further search, for forms with fewer hydrogen bonds, whose softer vibrations lower the free energy. ", "cluster": {"centre": "Si3", "centre's_charge": 1.69, "centre's_neighbours": [{"atoms": "Si3–H11", "group": "H, which leaves", "length_ang": 1.463, "bond_order": 0.85, "charge": -0.19}, {"atoms": "Si3–O2", "group": "O(Si)", "length_ang": 1.627, "bond_order": 0.73, "charge": -1.02, "hydrogen_bonds_accepted": 0, "angle_from_the_leaving_atom": 109}, {"atoms": "Si3–O4", "group": "O(Si)", "length_ang": 1.628, "bond_order": 0.73, "charge": -1.02, "hydrogen_bonds_accepted": 0, "angle_from_the_leaving_atom": 109}, {"atoms": "Si3–O6", "group": "O(Si)", "length_ang": 1.628, "bond_order": 0.73, "charge": -1.02, "hydrogen_bonds_accepted": 0, "angle_from_the_leaving_atom": 109}], "highest_filled_eV": -10.949, "lowest_empty_eV": 0.882}, "etchant_with_its_waters": {"molecules": "H₂NO⁻ + 3 H₂O", "highest_filled_eV": -8.154, "imaginary_modes_counted_as_real_per_cm": ["20i"]}}, "mechanism": "associative: the centre takes a new group, and the bond breaks afterwards", "lowest_path_found": [{"point": "saddle 1", "what": "Between the two ends of its descents, Si3–O9 forms.", "unstable_mode_per_cm": "44i", "that_mode_mostly_changes": ["Si3–O9"], "free_energy_at_25_C_kJ_per_mol": {"ωB97M-V": 38.0, "PBE0-D3(BJ)": 40.4, "r²SCAN-D4": 34.3, "LC-ωPBE-D3(BJ)": 41.3, "ωB97M-V in C-PCM": 45.1}, "energy_without_thermal_terms_by_ωB97M-V_kJ_per_mol": -33.5, "centre": "Si3", "centre's_charge": 1.66, "centre's_neighbours": [{"atoms": "Si3–H8", "group": "H, which leaves", "length_ang": 1.46, "bond_order": 0.85, "charge": -0.2}, {"atoms": "Si3–O2", "group": "O(Si)", "length_ang": 1.628, "bond_order": 0.73, "charge": -1.01, "hydrogen_bonds_accepted": 0, "angle_from_the_leaving_atom": 113}, {"atoms": "Si3–O4", "group": "O(Si)", "length_ang": 1.631, "bond_order": 0.72, "charge": -1.01, "hydrogen_bonds_accepted": 0, "angle_from_the_leaving_atom": 115}, {"atoms": "Si3–O6", "group": "O(Si)", "length_ang": 1.654, "bond_order": 0.69, "charge": -1.02, "hydrogen_bonds_accepted": 0, "angle_from_the_leaving_atom": 105}, {"atoms": "Si3–O9", "group": "O(N)", "length_ang": 2.778, "bond_order": 0.09, "charge": -0.65, "hydrogen_bonds_accepted": 2, "angle_from_the_leaving_atom": 68}], "other_imaginary_modes_counted_as_real_per_cm": ["50i", "29i"]}, {"point": "intermediate 1", "what": "an adduct", "molecules": "Si₄H₁₂NO₄⁻ + 3 H₂O", "free_energy_at_25_C_kJ_per_mol": {"ωB97M-V": -6.3, "PBE0-D3(BJ)": 1.5, "r²SCAN-D4": -4.3, "LC-ωPBE-D3(BJ)": 0.8, "ωB97M-V in C-PCM": -7.7}, "energy_without_thermal_terms_by_ωB97M-V_kJ_per_mol": -92.4, "centre": "Si3", "centre's_charge": 1.6, "centre's_neighbours": [{"atoms": "Si3–H8", "group": "H, which leaves", "length_ang": 1.49, "bond_order": 0.79, "charge": -0.24}, {"atoms": "Si3–O2", "group": "O(Si)", "length_ang": 1.682, "bond_order": 0.67, "charge": -1.02, "hydrogen_bonds_accepted": 0, "angle_from_the_leaving_atom": 124}, {"atoms": "Si3–O4", "group": "O(Si)", "length_ang": 1.774, "bond_order": 0.52, "charge": -1.03, "hydrogen_bonds_accepted": 0, "angle_from_the_leaving_atom": 92}, {"atoms": "Si3–O6", "group": "O(Si)", "length_ang": 1.696, "bond_order": 0.64, "charge": -1.0, "hydrogen_bonds_accepted": 1, "angle_from_the_leaving_atom": 122}, {"atoms": "Si3–O9", "group": "O(N)", "length_ang": 1.796, "bond_order": 0.53, "charge": -0.62, "hydrogen_bonds_accepted": 1, "angle_from_the_leaving_atom": 84}]}, {"point": "saddle 2", "what": "Between the two ends of its descents, Si3–O11 forms and H26 moves from O11 to N10.", "unstable_mode_per_cm": "893i", "that_mode_mostly_changes": ["N10–H26", "O11–H26"], "free_energy_at_25_C_kJ_per_mol": {"ωB97M-V": 38.0, "PBE0-D3(BJ)": 44.1, "r²SCAN-D4": 30.6, "LC-ωPBE-D3(BJ)": 39.8, "ωB97M-V in C-PCM": 40.4}, "energy_without_thermal_terms_by_ωB97M-V_kJ_per_mol": -53.2, "centre": "Si3", "centre's_charge": 1.55, "centre's_neighbours": [{"atoms": "Si3–H8", "group": "H, which leaves", "length_ang": 1.508, "bond_order": 0.76, "charge": -0.3}, {"atoms": "Si3–O2", "group": "O(Si)", "length_ang": 1.784, "bond_order": 0.52, "charge": -1.0, "hydrogen_bonds_accepted": 1, "angle_from_the_leaving_atom": 173}, {"atoms": "Si3–O4", "group": "O(Si)", "length_ang": 1.743, "bond_order": 0.56, "charge": -1.02, "hydrogen_bonds_accepted": 0, "angle_from_the_leaving_atom": 92}, {"atoms": "Si3–O6", "group": "O(Si)", "length_ang": 1.766, "bond_order": 0.53, "charge": -1.03, "hydrogen_bonds_accepted": 0, "angle_from_the_leaving_atom": 93}, {"atoms": "Si3–O9", "group": "O(N)", "length_ang": 1.885, "bond_order": 0.45, "charge": -0.61, "hydrogen_bonds_accepted": 1, "angle_from_the_leaving_atom": 89}, {"atoms": "Si3–O11", "group": "OH₂", "length_ang": 1.941, "bond_order": 0.4, "charge": -0.79, "hydrogen_bonds_accepted": 0, "angle_from_the_leaving_atom": 86}], "other_changing_bonds": [{"atoms": "N10–H26", "length_ang": 1.294, "bond_order": 0.42}, {"atoms": "O11–H26", "length_ang": 1.196, "bond_order": 0.43}]}, {"point": "intermediate 2", "what": "an adduct", "molecules": "Si₄H₁₄NO₅⁻ + 2 H₂O", "free_energy_at_25_C_kJ_per_mol": {"ωB97M-V": 24.0, "PBE0-D3(BJ)": 35.6, "r²SCAN-D4": 22.8, "LC-ωPBE-D3(BJ)": 30.7, "ωB97M-V in C-PCM": 25.1}, "energy_without_thermal_terms_by_ωB97M-V_kJ_per_mol": -79.5, "centre": "Si3", "centre's_charge": 1.56, "centre's_neighbours": [{"atoms": "Si3–H8", "group": "H, which leaves", "length_ang": 1.543, "bond_order": 0.7, "charge": -0.32}, {"atoms": "Si3–O2", "group": "O(Si)", "length_ang": 1.763, "bond_order": 0.53, "charge": -1.0, "hydrogen_bonds_accepted": 1, "angle_from_the_leaving_atom": 170}, {"atoms": "Si3–O4", "group": "O(Si)", "length_ang": 1.76, "bond_order": 0.55, "charge": -1.04, "hydrogen_bonds_accepted": 0, "angle_from_the_leaving_atom": 94}, {"atoms": "Si3–O6", "group": "O(Si)", "length_ang": 1.795, "bond_order": 0.5, "charge": -1.01, "hydrogen_bonds_accepted": 0, "angle_from_the_leaving_atom": 91}, {"atoms": "Si3–O9", "group": "O(N)", "length_ang": 1.929, "bond_order": 0.41, "charge": -0.62, "hydrogen_bonds_accepted": 0, "angle_from_the_leaving_atom": 85}, {"atoms": "Si3–O11", "group": "OH", "length_ang": 1.8, "bond_order": 0.52, "charge": -0.9, "hydrogen_bonds_accepted": 1, "angle_from_the_leaving_atom": 90}]}, {"point": "saddle 3", "what": "Between the two ends of its descents, Si3–H8 breaks and H26 moves from N10 to H8.", "unstable_mode_per_cm": "965i", "that_mode_mostly_changes": ["N10–H26", "H8–H26"], "free_energy_at_25_C_kJ_per_mol": {"ωB97M-V": 48.9, "PBE0-D3(BJ)": 51.2, "r²SCAN-D4": 34.2, "LC-ωPBE-D3(BJ)": 51.0, "ωB97M-V in C-PCM": 48.8}, "energy_without_thermal_terms_by_ωB97M-V_kJ_per_mol": -38.1, "centre": "Si3", "centre's_charge": 1.68, "centre's_neighbours": [{"atoms": "Si3–H8", "group": "H₂, which leaves", "length_ang": 1.839, "bond_order": 0.34, "charge": -0.27}, {"atoms": "Si3–O2", "group": "O(Si)", "length_ang": 1.715, "bond_order": 0.59, "charge": -1.03, "hydrogen_bonds_accepted": 0, "angle_from_the_leaving_atom": 171}, {"atoms": "Si3–O4", "group": "O(Si)", "length_ang": 1.734, "bond_order": 0.58, "charge": -1.03, "hydrogen_bonds_accepted": 0, "angle_from_the_leaving_atom": 88}, {"atoms": "Si3–O6", "group": "O(Si)", "length_ang": 1.766, "bond_order": 0.53, "charge": -1.01, "hydrogen_bonds_accepted": 0, "angle_from_the_leaving_atom": 86}, {"atoms": "Si3–O9", "group": "O(N)", "length_ang": 1.863, "bond_order": 0.47, "charge": -0.59, "hydrogen_bonds_accepted": 1, "angle_from_the_leaving_atom": 80}, {"atoms": "Si3–O11", "group": "OH", "length_ang": 1.759, "bond_order": 0.56, "charge": -0.9, "hydrogen_bonds_accepted": 1, "angle_from_the_leaving_atom": 86}], "other_changing_bonds": [{"atoms": "H8–H26", "length_ang": 1.032, "bond_order": 0.4}, {"atoms": "N10–H26", "length_ang": 1.276, "bond_order": 0.44}], "other_imaginary_modes_counted_as_real_per_cm": ["21i"]}, {"point": "the products' complex", "molecules": "Si₄H₁₂NO₅⁻ + H₂ + 2 H₂O", "free_energy_at_25_C_kJ_per_mol": {"ωB97M-V": -86.1, "PBE0-D3(BJ)": -68.4, "r²SCAN-D4": -85.6, "LC-ωPBE-D3(BJ)": -76.9, "ωB97M-V in C-PCM": -90.0}, "energy_without_thermal_terms_by_ωB97M-V_kJ_per_mol": -153.1, "centre": "Si3", "centre's_charge": 1.84, "centre's_neighbours": [{"atoms": "Si3–H8", "group": "H₂, which leaves", "length_ang": 3.521, "bond_order": 0, "charge": -0.0}, {"atoms": "Si3–O2", "group": "O(Si)", "length_ang": 1.683, "bond_order": 0.65, "charge": -1.02, "hydrogen_bonds_accepted": 0}, {"atoms": "Si3–O4", "group": "O(Si)", "length_ang": 1.681, "bond_order": 0.65, "charge": -1.02, "hydrogen_bonds_accepted": 0}, {"atoms": "Si3–O6", "group": "O(Si)", "length_ang": 1.757, "bond_order": 0.53, "charge": -1.02, "hydrogen_bonds_accepted": 0}, {"atoms": "Si3–O9", "group": "O(N)", "length_ang": 1.803, "bond_order": 0.51, "charge": -0.63, "hydrogen_bonds_accepted": 1}, {"atoms": "Si3–O11", "group": "OH", "length_ang": 1.682, "bond_order": 0.7, "charge": -0.9, "hydrogen_bonds_accepted": 0}], "imaginary_modes_counted_as_real_per_cm": ["60i"]}], "barrier": {"at_25_C_kJ_per_mol": {"ωB97M-V": 55.2, "PBE0-D3(BJ)": 51.2, "r²SCAN-D4": 38.5, "LC-ωPBE-D3(BJ)": 51.0, "ωB97M-V in C-PCM": 56.4}, "range_over_the_methods_kJ_per_mol": 17.9, "that_range_as_percent_of_ωB97M-V's_barrier": 32, "by_ωB97M-V_it_runs": "from intermediate 1 to saddle 3", "its_parts_by_ωB97M-V_kJ_per_mol": {"energy_in_a_vacuum": 72.3, "the_continuum": -17.9, "zero_point_energy": -6.6, "thermal_enthalpy": -5.0, "minus_T_times_entropy": 12.5}, "the_same_rise_by_the_structures'_B3LYP-D4_kJ_per_mol": 66.8}, "rates": [{"celsius": 25, "barrier_by_ωB97M-V_kJ_per_mol": 55.2, "log10_of_the_rate_per_second_with_1_mol_per_L_of_etchant": {"ωB97M-V": 3.1, "PBE0-D3(BJ)": 3.8, "r²SCAN-D4": 6.0, "LC-ωPBE-D3(BJ)": 3.9, "ωB97M-V in C-PCM": 2.9}, "log10_of_the_dilute_rate_constant_from_the_separate_reactants_by_ωB97M-V_L_per_mol_s": 4.2}, {"celsius": 80, "barrier_by_ωB97M-V_kJ_per_mol": 62.6, "log10_of_the_rate_per_second_with_1_mol_per_L_of_etchant": {"ωB97M-V": 3.6, "PBE0-D3(BJ)": 3.3, "r²SCAN-D4": 5.8, "LC-ωPBE-D3(BJ)": 3.3, "ωB97M-V in C-PCM": 3.6}}], "no_reactants'_complex": "By ωB97M-V at 25 °C, the lowest that was found lies above both the separate reactants and a saddle or held point that leads on from it, so it's left out, and the path starts from the separate reactants.", "another_path": {"mechanism": "associative: the centre takes a new group, and the bond breaks afterwards", "points": ["saddle 1", "intermediate 1", {"point": "saddle 4", "what": "Between the two ends of its descents, Si1–O11 forms, Si3–H8 breaks, H26 moves from O11 to O13, H27 moves from O12 to H8 and H29 moves from O13 to O12.", "unstable_mode_per_cm": "1109i", "that_mode_mostly_changes": ["H8–H27", "O12–H27"], "free_energy_at_25_C_kJ_per_mol": {"ωB97M-V": 56.7, "PBE0-D3(BJ)": 59.2, "r²SCAN-D4": 50.7, "LC-ωPBE-D3(BJ)": 62.4, "ωB97M-V in C-PCM": 55.1}, "energy_without_thermal_terms_by_ωB97M-V_kJ_per_mol": -3.7, "centre": "Si3", "centre's_charge": 1.9, "centre's_neighbours": [{"atoms": "Si3–H8", "group": "H₂, which leaves", "length_ang": 2.52, "bond_order": 0.06, "charge": -0.37}, {"atoms": "Si3–O2", "group": "O(Si)", "length_ang": 1.623, "bond_order": 0.73, "charge": -1.01, "hydrogen_bonds_accepted": 0, "angle_from_the_leaving_atom": 77}, {"atoms": "Si3–O4", "group": "O(Si)", "length_ang": 1.626, "bond_order": 0.72, "charge": -1.01, "hydrogen_bonds_accepted": 0, "angle_from_the_leaving_atom": 75}, {"atoms": "Si3–O6", "group": "O(Si)", "length_ang": 1.618, "bond_order": 0.74, "charge": -1.01, "hydrogen_bonds_accepted": 0, "angle_from_the_leaving_atom": 76}, {"atoms": "Si3–O9", "group": "O(N)", "length_ang": 1.667, "bond_order": 0.68, "charge": -0.66, "hydrogen_bonds_accepted": 0, "angle_from_the_leaving_atom": 177}], "other_changing_bonds": [{"atoms": "H8–H27", "length_ang": 1.058, "bond_order": 0.43}, {"atoms": "O12–H27", "length_ang": 1.19, "bond_order": 0.45}], "other_imaginary_modes_counted_as_real_per_cm": ["21i"]}, "the products' complex"], "barrier_at_25_C_kJ_per_mol": {"ωB97M-V": 63.0, "PBE0-D3(BJ)": 59.2, "r²SCAN-D4": 55.0, "LC-ωPBE-D3(BJ)": 62.4, "ωB97M-V in C-PCM": 62.8}}, "other_minima": [{"point": "intermediate 3", "what": "an adduct", "molecules": "Si₄H₁₁O₄⁻ + H₃NO + 2 H₂O", "free_energy_at_25_C_kJ_per_mol": {"ωB97M-V": 0.9, "PBE0-D3(BJ)": 8.3, "r²SCAN-D4": 2.4, "LC-ωPBE-D3(BJ)": 7.0, "ωB97M-V in C-PCM": -5.1}, "energy_without_thermal_terms_by_ωB97M-V_kJ_per_mol": -86.2, "centre": "Si3", "centre's_charge": 1.61, "centre's_neighbours": [{"atoms": "Si3–H8", "group": "H, which leaves", "length_ang": 1.49, "bond_order": 0.78, "charge": -0.26}, {"atoms": "Si3–O2", "group": "O(Si)", "length_ang": 1.687, "bond_order": 0.64, "charge": -1.01, "hydrogen_bonds_accepted": 0, "angle_from_the_leaving_atom": 121}, {"atoms": "Si3–O4", "group": "O(Si)", "length_ang": 1.806, "bond_order": 0.5, "charge": -1.01, "hydrogen_bonds_accepted": 1, "angle_from_the_leaving_atom": 88}, {"atoms": "Si3–O6", "group": "O(Si)", "length_ang": 1.813, "bond_order": 0.49, "charge": -1.01, "hydrogen_bonds_accepted": 1, "angle_from_the_leaving_atom": 90}, {"atoms": "Si3–O11", "group": "OH", "length_ang": 1.671, "bond_order": 0.73, "charge": -0.94, "hydrogen_bonds_accepted": 0, "angle_from_the_leaving_atom": 122}]}], "net_reaction": {"about": "That bond's reaction with the neutral reagent, between separate molecules in the continuum with no explicit water, each at 1 mol/L but for water, which is pure. Against eight measured equilibria, ωB97M-V's net reactions are 28 kJ/mol (109%) too favourable for the four in which HF replaces a borate's OH, and 6 (47%) off on average for the rest.", "smiles": "NO + [SiH3]O[SiH](O[SiH3])O[SiH3] >> NO[Si](O[SiH3])(O[SiH3])O[SiH3] + [H][H]", "free_energy_at_25_C_kJ_per_mol": {"ωB97M-V": -73.7, "PBE0-D3(BJ)": -63.8, "r²SCAN-D4": -80.2, "LC-ωPBE-D3(BJ)": -67.6, "CCSD(T)": -73.3, "ωB97M-V in C-PCM": -78.0}, "energy_without_thermal_terms_by_ωB97M-V_kJ_per_mol": -79.7}, "other_saddles_or_held_points": {"about": "These are the structures' own B3LYP-D4 energies, with no thermal terms, above the separate reactants. None is on the paths above.", "list": [{"between": ["intermediate 3", "intermediate 2"], "is_a_saddle": true, "energy_kJ_per_mol": -31.1, "changing_bonds_ang": ["Si–O 2.74"]}, {"between": ["the reactants' complex", "intermediate 3"], "is_a_saddle": true, "energy_kJ_per_mol": -15.9, "changing_bonds_ang": ["Si–O 2.25", "O–H 1.32", "O–H 1.12"]}, {"between": ["the products' complex", "an intermediate with the bond broken and a new group on the centre"], "is_a_saddle": true, "energy_kJ_per_mol": 3.0, "changing_bonds_ang": ["H–H 1.05", "O–H 1.22"]}, {"between": ["intermediate 1", "an intermediate with the bond broken and a new group on the centre"], "is_a_saddle": true, "energy_kJ_per_mol": 13.1, "changing_bonds_ang": ["Si–H 2.75"]}]}, "starts_in_the_search": 7890, "series": ["Si–H, with SiH₃ or OSiH₃ on the centre, in which what changes is the number of OSiH₃ groups on the centre", "Si(OSiH₃)₃–H with each etchant"], "structures_ang": {"the separate cluster": ["Si 1.276 -0.475 -2.249", "O 0.045 0.480 -1.705", "Si -1.075 0.769 -0.561", "O -0.399 1.595 0.669", "Si 0.950 1.862 1.581", "O -1.669 -0.642 -0.009", "Si -1.509 -1.902 1.044", "H 1.302 -1.741 -1.478", "H 2.558 0.246 -2.074", "H 1.051 -0.760 -3.684", "H -2.163 1.560 -1.137", "H 2.108 1.162 0.973", "H 0.714 1.347 2.949", "H 1.207 3.319 1.628", "H -1.102 -3.111 0.291", "H -2.815 -2.134 1.702", "H -0.480 -1.574 2.061"], "saddle 1": ["Si -0.563 -0.445 -2.724", "O 0.170 -0.121 -1.293", "Si 1.060 -0.652 -0.038", "O 0.139 -1.227 1.179", "Si -1.376 -1.369 1.799", "O 1.884 -1.976 -0.587", "Si 1.728 -3.615 -0.581", "H 2.101 0.289 0.366", "O 0.017 1.713 0.981", "N 0.762 2.716 0.293", "O -2.400 1.786 0.114", "O 1.104 1.351 3.275", "O -0.887 3.333 -1.797", "H -0.002 0.442 -3.770", "H -0.341 -1.862 -3.106", "H -2.017 -0.195 -2.588", "H -1.640 -0.300 2.786", "H -1.467 -2.689 2.468", "H -2.377 -1.299 0.707", "H 2.143 -4.167 0.732", "H 0.321 -4.007 -0.847", "H 2.604 -4.161 -1.644", "H 0.973 3.465 0.962", "H 1.677 2.311 0.058", "H -2.588 0.932 -0.301", "H -1.649 2.872 -1.395", "H 1.576 0.507 3.230", "H 0.666 1.461 2.351", "H -0.186 3.181 -1.087", "H -1.431 1.724 0.458"], "intermediate 1": ["Si 0.969 3.304 -0.042", "O 0.893 1.734 -0.524", "Si -0.252 0.540 -0.225", "O -1.257 1.669 0.704", "Si -2.803 2.164 0.642", "O 0.060 -0.378 1.166", "Si -0.262 -0.009 2.744", "H -1.382 0.223 -1.144", "O 0.655 -0.630 -1.243", "N 2.021 -0.905 -0.937", "O -0.367 -2.959 -2.027", "O -0.051 -3.203 0.787", "O 2.512 -3.024 -2.640", "H 1.052 3.446 1.432", "H 2.217 3.859 -0.628", "H -0.171 4.110 -0.546", "H -3.041 3.143 1.734", "H -3.124 2.826 -0.654", "H -3.760 1.035 0.813", "H 0.343 -1.107 3.541", "H -1.714 0.023 3.038", "H 0.362 1.268 3.162", "H 2.058 -1.156 0.058", "H 1.584 -3.305 -2.720", "H -1.255 -2.854 -2.399", "H -0.059 -2.037 -1.798", "H 0.034 -2.235 0.915", "H -0.227 -3.285 -0.173", "H 2.523 -0.014 -1.018", "H 2.441 -2.242 -2.019"], "saddle 2": ["Si 1.608 0.683 -1.808", "O 0.915 0.031 -0.479", "Si -0.674 -0.774 -0.373", "O -1.435 0.583 0.411", "Si -1.108 2.116 0.827", "O -1.019 -0.279 -2.033", "Si -2.215 0.655 -2.609", "H -1.925 -1.608 -0.270", "O -0.137 -1.434 1.309", "N 0.916 -2.370 1.231", "O 0.179 -2.383 -1.046", "O 2.364 0.619 1.781", "O 0.309 -0.208 3.627", "H 2.946 1.182 -1.385", "H 1.835 -0.326 -2.879", "H 0.882 1.836 -2.396", "H -0.532 2.213 2.197", "H -2.380 2.890 0.836", "H -0.169 2.807 -0.095", "H -2.063 2.091 -2.245", "H -2.211 0.572 -4.095", "H -3.557 0.219 -2.132", "H 1.798 -1.916 1.496", "H 0.730 -3.132 1.890", "H 0.836 -2.221 -1.740", "H 0.763 -2.621 -0.030", "H 1.764 0.419 2.527", "H 1.820 0.413 0.983", "H 0.025 -0.623 2.766", "H -0.265 0.565 3.732"], "intermediate 2": ["Si -0.517 1.263 -2.430", "O 0.472 0.812 -1.213", "Si 0.237 -0.517 -0.077", "O 0.725 -1.790 -1.191", "Si -0.209 -2.976 -1.793", "O -1.465 -0.671 -0.629", "Si -2.843 -0.462 0.196", "H -0.023 -1.494 1.088", "O -0.338 0.853 1.153", "N -0.122 0.524 2.479", "O 1.932 -0.286 0.482", "O 2.000 2.928 -0.336", "O 2.468 1.614 2.187", "H 0.214 2.319 -3.190", "H -1.795 1.877 -1.984", "H -0.826 0.176 -3.393", "H 0.698 -4.016 -2.363", "H -1.044 -3.656 -0.762", "H -1.109 -2.553 -2.899", "H -3.302 0.954 0.247", "H -3.924 -1.239 -0.474", "H -2.759 -0.950 1.603", "H -0.900 0.858 3.065", "H 0.775 0.941 2.807", "H 2.305 -1.136 0.750", "H -0.063 -0.513 2.562", "H 1.471 2.151 -0.641", "H 2.269 2.677 0.568", "H 3.306 1.468 2.649", "H 2.368 0.845 1.538"], "saddle 3": ["Si -0.301 1.423 -2.408", "O 0.663 0.894 -1.206", "Si 0.502 -0.438 -0.138", "O 1.266 -1.687 -1.067", "Si 0.554 -2.915 -1.874", "O -1.070 -0.908 -0.793", "Si -2.573 -0.963 -0.186", "H 0.185 -1.686 1.175", "O -0.342 0.645 1.121", "N -0.285 0.100 2.400", "O 2.009 -0.116 0.710", "O 2.486 1.938 2.396", "O 0.226 3.283 1.214", "H 0.354 2.619 -3.005", "H -1.647 1.846 -1.941", "H -0.481 0.426 -3.496", "H 1.650 -3.810 -2.343", "H -0.343 -3.740 -1.021", "H -0.201 -2.492 -3.082", "H -3.241 0.367 -0.159", "H -3.396 -1.858 -1.044", "H -2.610 -1.507 1.200", "H -1.194 0.201 2.862", "H 0.449 0.560 2.954", "H 2.692 -0.753 0.462", "H -0.008 -1.074 1.982", "H 2.378 1.168 1.779", "H 1.802 2.563 2.083", "H -0.018 2.330 1.093", "H 0.494 3.584 0.333"], "the products' complex": ["Si -2.502 -1.012 0.039", "O -1.022 -0.485 -0.440", "Si 0.156 0.380 0.395", "O 0.029 2.052 0.270", "Si -0.830 3.125 1.171", "O -0.815 0.365 1.860", "Si -0.654 -0.146 3.393", "H 0.031 -3.004 -0.571", "O 1.211 0.340 -1.067", "N 0.681 0.875 -2.274", "O 1.419 -0.358 1.226", "O 2.496 -0.124 -4.106", "O 2.642 -1.841 -1.739", "H -3.089 -1.721 -1.128", "H -3.411 0.103 0.402", "H -2.434 -1.973 1.167", "H -0.594 4.461 0.564", "H -2.289 2.858 1.136", "H -0.376 3.180 2.582", "H -1.921 0.150 4.115", "H 0.449 0.546 4.114", "H -0.411 -1.611 3.487", "H -0.255 0.468 -2.389", "H 1.816 0.330 -3.530", "H 2.215 -0.520 0.700", "H 0.054 -3.764 -0.570", "H 2.754 -0.880 -3.546", "H 2.046 -2.603 -1.677", "H 0.528 1.876 -2.108", "H 2.080 -1.064 -1.473"], "saddle 4": ["Si 1.085 1.549 0.429", "O -0.455 1.571 1.048", "Si -1.781 0.639 1.140", "O -2.416 0.304 -0.318", "Si -2.083 -0.565 -1.687", "O -1.671 -0.621 2.150", "Si -0.841 -2.042 2.330", "H -0.093 -0.881 0.048", "O -2.925 1.578 1.908", "N -3.299 2.824 1.295", "O 4.194 1.399 -0.750", "O 1.559 -2.115 -0.848", "O 3.139 -0.601 -2.327", "H 1.064 1.346 -1.032", "H 1.921 0.549 1.122", "H 1.618 2.905 0.721", "H -0.871 -0.084 -2.383", "H -3.252 -0.316 -2.571", "H -2.008 -2.018 -1.424", "H -1.148 -3.011 1.257", "H -1.345 -2.598 3.614", "H 0.615 -1.824 2.462", "H -3.628 2.600 0.350", "H -2.435 3.365 1.177", "H 4.376 0.994 0.111", "H 3.810 0.667 -1.293", "H 0.679 -1.467 -0.376", "H 1.100 -2.792 -1.366", "H 2.509 -1.180 -1.793", "H 2.581 -0.175 -2.995"], "intermediate 3": ["Si 2.252 1.611 -1.835", "O 1.618 0.513 -0.794", "Si 0.080 -0.144 -0.574", "O 0.689 -1.021 0.882", "Si 2.037 -0.722 1.759", "O -0.506 0.671 -2.083", "Si -0.859 -0.004 -3.525", "H -0.273 -1.466 -1.164", "O -0.863 -2.959 1.793", "N -1.436 -2.401 2.975", "O -1.025 0.739 0.315", "O -1.557 3.176 -1.799", "O -1.139 0.347 3.067", "H 1.595 2.936 -1.728", "H 3.682 1.771 -1.465", "H 2.191 1.156 -3.247", "H 3.286 -1.129 1.061", "H 1.946 -1.530 3.006", "H 2.173 0.704 2.158", "H -1.039 1.079 -4.525", "H -2.116 -0.803 -3.478", "H 0.222 -0.908 -4.005", "H -1.258 -0.648 3.086", "H -1.049 -2.930 3.763", "H -0.288 -2.230 1.424", "H -2.431 -2.640 2.939", "H -1.798 3.277 -0.867", "H -1.160 2.272 -1.851", "H -1.965 0.705 3.424", "H -1.009 0.579 1.286"]}, "run_times": ["search by a learned potential (OrbMol-v2) plus a model of solvation (30 atoms): 868 s on 32 vCPUs (AMD EPYC).", "convergence of saddles, with the descents to their ends, by B3LYP-D4 in C-PCM water, in PySCF, 8 runs (30 atoms): 538 to 1,023 s each on 16 vCPUs (AMD EPYC, Intel Xeon).", "relaxation of the lowest candidates by B3LYP-D4 in C-PCM water, in PySCF, 5 runs (30 atoms): 389 to 793 s each on 16 vCPUs (AMD EPYC, Intel Xeon).", "vibrations by B3LYP-D4 in C-PCM water, in PySCF, 9 runs (30 atoms): 617 to 1,012 s each on 32 vCPUs (AMD EPYC, Intel Xeon).", "search by a learned potential (OrbMol-v2) plus a model of solvation, 3 runs (13 to 20 atoms): 217 to 315 s each on 16 vCPUs (AMD EPYC).", "relaxation of the lowest candidates by B3LYP-D4 in C-PCM water, in PySCF, 2 runs (17 to 20 atoms): 175 to 252 s each on 8 vCPUs (AMD EPYC).", "vibrations by B3LYP-D4 in C-PCM water, in PySCF, 2 runs (17 to 20 atoms): 191 to 373 s each on 16 vCPUs (AMD EPYC, Intel Xeon).", "relaxation of the lowest candidates by B3LYP-D4 in C-PCM water, in PySCF, 3 runs (2 to 13 atoms): 12 to 147 s each on 4 vCPUs (AMD EPYC).", "vibrations by B3LYP-D4 in C-PCM water, in PySCF, 3 runs (2 to 13 atoms): 4 to 181 s each on 4 vCPUs (AMD EPYC).", "search by a learned potential (OrbMol-v2) plus a model of solvation, 2 runs (2 to 5 atoms): 13 to 72 s each on 4 vCPUs (AMD EPYC).", "def2-TZVPD single points in PySCF, in four functionals in SMD water, and in ωB97M-V also in C-PCM and a vacuum, 9 runs (30 atoms): 477 to 684 s each on 8 vCPUs (AMD EPYC).", "def2-TZVPD single points in PySCF, in four functionals in SMD water, and in ωB97M-V also in C-PCM and a vacuum, 5 runs (2 to 20 atoms): 5 to 467 s each on 4 vCPUs (AMD EPYC, Intel Xeon)."]}